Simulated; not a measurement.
{"formula": "AlN", "space_group": "F-43m", "property": "relaxed structure and ground state", "method": {"name": "r²SCAN+D3", "program": "dft", "in_general": "The crystal is relaxed with density functional theory in a plane-wave PAW code, using r²SCAN+D3, with spin. That is r²SCAN, a meta-GGA functional, with the D3(BJ) correction for dispersion forces. DFT starts from a learned potential's guess (PET-MAD or PET-OMat) where that lies near the starting structure, and from the starting structure too where the guess goes far. A few collinear magnetic orders are tried wherever a moment survives, and the relaxation keeps the starting symmetry unless such an order lowers it. All this is at 0 K, for perfectly ordered crystals, without zero-point energy, spin–orbit coupling or a Hubbard U. D3 adds an attraction between pairs of atoms, whose strength goes by their elements and their numbers of neighbours. It is used with Becke–Johnson damping and without its three-body term. D4 has one, but its pair terms differ too, since they depend on charges and have other fitted numbers. In the binding between layers, chains or molecules, that difference outweighed the triples in about half of 38 crystals that we compared. For some elements the pairs' strength can change abruptly with the number of neighbours, which put steps of up to 75 meV per atom in the energies of their measured crystals as we scaled the cells. Such steps turned up with Cr, Mn, Fe, Co, Ni, Ge, Mo, Tc, Ru, Pd, In, Sn, W, Re, Tl and Pb, though seldom with some of them."}, "values": {"volume_Å3_per_atom": 10.33, "density_g_per_cm3": 3.29, "formation_energy_eV_per_atom": -1.65, "band_gap_eV": 3.95, "least_direct_gap_eV": 4.93, "magnetic_order": "none"}, "structure": {"cell": {"a": 4.356}, "sites": [["Al", "4a", 0, 0, 0], ["N", "4c", 0.25, 0.25, 0.25]], "relaxed_in": "r²SCAN+D3", "starting_structure": "a calculated one from the Materials Cloud three-dimensional crystals database, as copied in the data set Massive Atomic Diversity", "before_relaxation": {"space_group": "F-43m", "cell": {"a": 4.378}, "sites": [["Al", "4a", 0, 0, 0], ["N", "4c", 0.25, 0.25, 0.25]]}}, "notes_on_the_results": {"notes": ["Relaxed AlN: space group F-43m, 2 atoms in the primitive cell, 10.33 Å³ per atom, 3.29 g/cm³", "Neighbours: Al has 4 N at 1.89 Å [AlN₄ tetrahedron]. N has 4 Al at 1.89 Å. The shortest Al–Al distance is 3.08 Å.", "Formation energy: −1.650 eV per atom, from fcc Al (space group Fm-3m) and N₂ molecules.", "Magnetism: no moments survive from a start with parallel spins.", "Band gap (r²SCAN+D3): 3.95 eV, indirect, from Γ to X. The least direct gap is 4.93 eV, at Γ."]}, "run_times": {"this_calculation": ["r²SCAN+D3 single point, 2 runs (2 atoms): 1 s (12×12×12 k-mesh) and 2 s (432 k-points, spin-polarised) on 4 vCPUs (Intel Xeon).", "r²SCAN+D3 relaxation (2 atoms, 432 k-points, 4 steps): 5 s on 4 vCPUs (Intel Xeon).", "r²SCAN+D3 single point with band energies, 3 runs (2 atoms, 432 k-points): from 1 s (bands at 96 k-points) to 1 s (bands at 6 k-points) on 4 vCPUs (Intel Xeon), summing to 3 s.", "s-dftd3, D3 dispersion energies at several volumes (2 atoms): 2 s on 4 vCPUs (AMD EPYC).", "Together these used 52 vCPU-seconds."]}}